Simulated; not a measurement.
{"formula": "VO2", "space_group": "P-1", "property": "refractive index and optical absorption", "method": {"name": "r²SCAN+U by independent particles, moved to HSE06's gap, without excitons, local fields, phonons or spin–orbit coupling", "program": "dft", "known_error": "We have no test on magnets, and in our tests on 54 other crystals with direct gaps over 1.2 eV, it missed the refractive index measured below the gap by 3% on average."}, "notes": ["HSE06 can hold up moments and open a false gap in a compound that is really a metal, as many with one d electron or a mixed valence are.", "The onsets share the error of HSE06's gap. In our tests on seven magnetic oxides of Ti or V, HSE06's gap was 0.9 to 2.2 eV wider than the measured one.", "The remaining notes are on the crystal's structure and ground state.", "In our tests on oxides, the gap in r²SCAN with a U missed measured ones by 0.5 eV on average, and was about as often too wide as too narrow.", "r²SCAN+U can choose the wrong magnetic order, or give one to a crystal that really has none."], "caution": "Some of these results are doubtful; see the notes after them.", "values": {"refractive_index_at_long_wavelengths": 2.33, "electronic_permittivity": 5.42, "refractive_index_at_589_nm": 2.52, "refractive_index_at_589_nm_by_polarisation": {"at 31° from b": 2.41, "at 24° from a": 2.48, "at 36° from c": 2.67}, "birefringence_at_long_wavelengths": 0.216, "birefringence_at_589_nm": 0.262, "abbe_number": null, "onset_of_direct_absorption_at_1_per_μm_eV": 2.49, "onset_above_band_gap_eV": 0.08, "onset_of_direct_absorption_at_10_per_μm_eV": 2.74, "direct_absorption_at_589_nm_per_μm": 0, "efficiency_of_an_ideal_solar_cell_0.5_μm_thick_by_direct_absorption_percent": 12.3}, "measured": ["Measured on VO2 (P21/c): electronic permittivity 12 (295 K, infrared micro-transmission).", "Measured on VO2 (P21/c): electronic permittivity 9.7.", "Measured on VO2 (P21/c): refractive index 2.51 (at 630 nm).", "Measured on VO2 (P21/c): refractive index 2.76 (at 3400 nm)."], "structure": {"cell": {"a": 4.871, "b": 5.202, "c": 5.893, "alpha": 90.4, "beta": 72.68, "gamma": 81.96}, "sites": [["V", "2i", 0.0187, 0.2447, 0.3624], ["V", "2i", 0.36, 0.1929, 0.7783], ["O", "2i", 0.2098, 0.3853, 0.5842], ["O", "2i", 0.2324, 0.9114, 0.7907], ["O", "2i", 0.2593, 0.8814, 0.3419], ["O", "2i", 0.2585, 0.3275, 0.0594]], "relaxed_in": "r²SCAN+U (U = 1 eV on V)", "starting_structure": "a calculated one from the Alexandria database"}, "ground_state": {"method": "r²SCAN+U", "program": "dft", "energy_above_hull_meV_per_atom": 30, "magnetic_order": "antiferromagnetic"}, "notes_on_the_results": {"notes": ["Every transition is moved up by 1.25 eV, which makes the least direct gap 2.47 eV, as in HSE06. The band gap in HSE06 is 2.41 eV, and without phonons nothing is absorbed between the two.", "The transition across r²SCAN+U's least direct gap is forbidden or nearly so: its Kane energy 2|p|²/m is under 0.01 eV. No transition at that point up to 3.0 eV higher has a mean Kane energy of 1 eV.", "The polarisations' onsets lie close together: their spread, from where one reaches 1 per μm to where all do, is 0.08 eV.", "Up to 9 eV, the mean ε₂, smoothed, has peaks of 2.0 at 2.8 eV, 4.2 at 3.4 eV and 5.7 at 6.0 eV.", "The mean index rises by 0.4301 from 656 to 486 nm, for an Abbe number of 3.5, which doesn't count, since the crystal absorbs at or near those wavelengths.", "Sunlight (AM1.5G) offers 7.3 mA/cm² above the band gap of 2.41 eV, of which a film 500 nm thick on a mirror, with no reflection at its front, absorbs 6.3 by direct transitions. With only the radiative loss of a perfect absorber with that gap, a film's efficiency would be 12.3%. That is as uncertain as the absorption near the edge.", "The shift exceeds the gap that it corrects, so the strength of the absorption near the edge is uncertain. Where that absorption is strong, the index is uncertain too, even at long wavelengths. In a magnet one shift for all transitions is crude, and those within an ion's own shell, which colour many such crystals, are missing.", "The remaining notes are on the crystal's structure and ground state.", "The crystal lies 30 meV per atom above another structure of this formula, one from our own calculations in space group P2_1/c.", "Another structure of this formula, a measured one (COD 3000344) in space group P2_1/c, lies 21 meV per atom below the crystal."]}, "run_times": {"this_property": ["HSE06 single point with band energies (24 atoms, 32 k-points, bands at 8 k-points, spin-polarised): 4.3 min on 16 vCPUs (Intel Xeon).", "r²SCAN+U single point with independent-particle optics, 2 runs (24 atoms, 162 k-points, spin-polarised): 2.0 min (1 k-point for the optics, 70 empty bands) and 18 min (105 empty bands) on 16 vCPUs (AMD EPYC).", "Together these used 6.4 vCPU-hours."]}}